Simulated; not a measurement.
{"title": "Selective deposition: binding and first reactions of MoCl₅ [molybdenum pentachloride] on β-Si₃N₄(0001) with 6.0 Cl and 6.0 NH per nm²", "notation": "A star marks what is bound to the surface.", "series": [{"series": "Selective deposition: MoCl₅ [molybdenum pentachloride] on each surface", "what_changes": "the surface"}, {"series": "Selective deposition: each precursor on β-Si₃N₄(0001) with 6.0 Cl and 6.0 NH per nm²", "what_changes": "the precursor"}], "method": {"slab": "The slab was cut from the bulk crystal, with five atomic planes. Its lowest layers are held at the bulk's places, and their cut bonds are capped with H. Its top was annealed with the learned potential PET-MAD-S 1.6, and r²SCAN+rVV10 then chose among several forms. For this record DFT relaxed all but the 60 held atoms of the slab's 141 (Si₄₅N₆₀H₂₇Cl₉), in a periodic cell of 13.16 by 13.16 Å at 120° (1.50 nm²) that is 27.5 Å high.", "dft": "Plane-wave PAW DFT, with a cutoff of 510 eV (around which the plane waves fade out), the Γ point alone, Gaussian smearing of 0.01 eV and a dipole correction. Each gas is one molecule in a box, at the same cutoff. Structures were converged on r²SCAN+rVV10's own forces, to 0.03 eV/Å unless a doubt says otherwise, by our optimiser, in which a learned potential only chooses the next point. Each energy is then a single point with a search for lower electronic states, magnetic ones included. The values in HSE06-D3(BJ), optB88-vdW and rev-vdW-DF2 are such single points on r²SCAN+rVV10's structures, and not those methods' own minima or saddles. ωB97M-V was run only where r²SCAN+rVV10 gives the slab a gap of over 1.2 eV in all the states concerned.", "search_for_poses": "Poses of the whole molecule were proposed by the learned potential PET-MAD-S 1.6.0 and another learned potential, from 208 starts and by brief heating. DFT relaxed 6 of the lowest. The bound state is the lowest that stayed whole, of those and of the reactions' own starts, and a lower one may exist.", "search_for_reactions": "The sorts of reaction were chosen by rule, from the molecule's groups and the face's sites. Each was searched with the potential PET-MAD (PET-MAD-S 1.6, learned from r²SCAN without spin), with D3(BJ) added, from many docked starts at a few sites of each kind and from the lowest poses, by climbing from half-made bonds and by driving them. A second search with a learned potential proposed further paths. DFT followed the likeliest paths of the likeliest sorts, going by their tops and by how firmly their products are held. A product is its own path's, and a lower one may lie at another site. A saddle has a negative curvature in DFT, and was followed down on both sides. No barrier was searched for between the gas, the bound state and a path's own start. A lower path, or another reaction altogether, may exist.", "warnings": "The optimiser's points go through the program's interface for dynamics, which can warn of a trajectory's energy whenever the search jumps to an unrelated structure. A real change of electronic state at a given structure shows against its single point, and is then listed as a doubt.", "states": "All of these are r²SCAN+rVV10's, unless a key names another method. An atom's number is its place in the cell, and a bonded neighbour is any atom within about 1.3 times the sum of the covalent radii, which at a saddle can be a mere contact. Energies count from the surface before the step, with any arriving gas far away. An imaginary wavenumber is from DFT's curvature along a direction that the optimiser's model gave, so its size is a lower limit. Atoms' moments are Hirshfeld's. A slab's gap and edges are those of the whole thin slab at its k-points, surface states and underside included, so they aren't the material's own. Where a molecule has no bound empty level, its LUMO is a state of its box. The dipole is the whole cell's, and is positive where its positive end is on top. Lists of vibrations hold the other atoms still, and so can give a smaller imaginary one. Positions are those of the molecule and the atoms that hold it, with the vacuum along +z."}, "known_errors": ["This method's transition states missed our check against measurements: r²SCAN+rVV10 put 18 of 19, mostly of small molecules on silicon and metals, lower against the gas than experiments do, and was off by 0.38 eV on average (76% of their mean size, or 3.7 decades in a rate at 250 °C), and rev-vdW-DF2 by 0.30 eV (59%). A second check judged r²SCAN+rVV10's mean errors by pass marks that we fixed beforehand. Its measurements are mostly of small molecules, and its desorptions mostly of weakly bound ones, near 200 K. The 55 free-energy barriers to desorption from metals were 22% off, mostly too high, which passes, but is no better than guessing one value for all (rev-vdW-DF2 was 30% off, mostly too low, and misses). Without Au and Ag r²SCAN+rVV10's error is 32%, which would miss. The 31 on bare oxides and graphite were 18% off, which passes (rev-vdW-DF2 was 29% off, and misses). The 20 prefactors of desorption were 1.5 decades off, mostly too high, which only just passes, but is no better than guessing one value for all. The 16 free-energy barriers to a first reaction on metals were 26% off, mostly too low, which misses (rev-vdW-DF2 was 26% off, mostly too low, and misses). The 14 free-energy barriers to a layer's decomposition on metals were 51% off, mostly too high, which misses, and is no better than guessing one value for all (rev-vdW-DF2 was 50% off, and misses). The worst was four times too high, in a perfect layer that left its fragments no free site, and 3 more layers gave no value. The 10 chances that a precursor reacts at a collision were 4.2 decades off, too high in 8, which misses, and is no better than guessing one value for all (rev-vdW-DF2 was 4.0 decades off, too high in 8, and misses). About half of those references are our estimates from the dose that saturates a face, whereas the calculation is for its best site. The 12 chances that H₂ or CH₄ reacts at a collision with a metal were 1.6 decades off, too high in 12, which passes (rev-vdW-DF2 was 1.0 decades off, too high in 10, and passes). The 43 full layers' densities were 27% off, which misses. On metals the outcome was right for 42 of 43 molecules that react on heating, and 18 of 27 that leave whole, which misses. Another 5 of its slowest cases hadn't ended. No rate was checked for a precursor of Mo, Ru or Hf, on a native oxide, or for any precursor on a layer.", "In r²SCAN+rVV10, 39 bound states moved by 0.02 eV on average (1% of the binding), and by 0.2 eV at most. The tops of 34 fastest reactions moved by 0.11 eV (11% of the barrier): four were lower by 0.1 to 0.5 eV, and three were higher, the worst by 0.8 and 1.2 eV. Once a slower reaction's top fell by 0.5 eV, which made it the fastest. Both searches share their potentials and their rules for sites, so they can miss the same path.", "Outside the rates, energies are electronic ones, extrapolated to no smearing, with no zero-point, thermal or entropy terms and no spin–orbit coupling. They hold for this slab and coverage, and the slab's size wasn't varied for this case.", "The face is one ideal slab, without steps, defects or impurities other than any that its description names, and it carries one such molecule in each cell.", "These are calculated steps on ideal slabs, and no forecast of whether or where a film grows, even where the methods agree. A rule that we built on such steps called 22 of 50 published cases of selective deposition rightly (44%), where always saying “no selectivity” gets 25."], "doubts": ["Some of these results are doubtful; see the notes after them."], "binding": {"value": {"quantity": "adsorption energy, which is negative where it binds. With its sign turned it's the barrier to desorption, if none lies in the way of adsorption", "eV": {"r²SCAN+rVV10": -0.38, "HSE06-D3(BJ)": -0.52, "optB88-vdW": -0.5, "rev-vdW-DF2": -0.34}, "agreement": "The slab's 4 methods with dispersion agree on the sign, and span 0.18 eV, or 47% of r²SCAN+rVV10's value."}, "relaxed_poses_above_the_lowest_in_r²SCAN+rVV10_eV": "0.00, 0.02, 0.02, 0.02 (it reacted), 0.02, 0.04. These are the relaxations' own energies, before any search for a lower magnetic state.", "held_by": "no bond or hydrogen bond, going by distances", "shortest_distances_Å": {"its Cl to the face's Cl": 3.55}, "states": {"the surface alone": {"bonded_neighbours_Å": {"Cl138": "Si90 2.07", "Cl140": "Si92 2.07"}, "bader_charges_e": {"Cl138": -0.79, "Cl140": -0.79}, "gap_eV": {"r²SCAN+rVV10": 4.64, "HSE06-D3(BJ)": 5.04}, "band_edges_from_the_vacuum_eV": {"r²SCAN+rVV10": {"highest_filled": -6.46, "lowest_empty": -1.82}, "HSE06-D3(BJ)": {"highest_filled": -7.08, "lowest_empty": -2.04}}, "dipole_e_Å": -1.1}, "the free molecule": {"bonded_neighbours_Å": {"Mo142": "Cl147 2.22, Cl146 2.24, Cl143 2.24, Cl145 2.31, Cl144 2.31", "Cl143": "Mo142 2.24", "Cl144": "Mo142 2.31"}, "bader_charges_e": {"Mo142": 2.08, "Cl143": -0.39, "Cl144": -0.46}, "moments_muB": {"molecule": 1.0, "Mo142": 0.79}, "homo_lumo_gap_eV": {"r²SCAN+rVV10": 0.49, "HSE06-D3(BJ)": 1.66}}, "the bound molecule": {"bonded_neighbours_Å": {"Cl138": "Si90 2.06", "Cl140": "Si92 2.07", "Mo142": "Cl143 2.22, Cl147 2.23, Cl146 2.24, Cl145 2.30, Cl144 2.31", "Cl143": "Mo142 2.22", "Cl144": "Mo142 2.31"}, "bader_charges_e": {"Cl138": -0.79, "Cl140": -0.79, "Mo142": 2.07, "Cl143": -0.38, "Cl144": -0.46, "sum over the atoms from the gas": 0.0}, "moments_muB": {"cell": 1.0, "Mo142": 0.79}, "gap_eV": {"r²SCAN+rVV10": 0.49, "HSE06-D3(BJ)": 1.42}, "dipole_e_Å": -1.16}}, "vibrations": {"method": "r²SCAN+rVV10, harmonic, with imaginary wavenumbers written as negative", "moving_atoms": "Cl5Mo", "zero_point_energy_less_the_reactants_eV": 0.01, "wavenumbers_per_cm": [441, 412, 394, 380, 319, 187, 181, 172, 153, 117, 70, 63, 37, 30, 29, 23, 15, 12]}, "positions_Å": "Si90 -2.69 7.81 12.99; Si92 1.16 12.75 12.99; Cl138 -2.18 8.69 14.79; Cl140 0.15 12.75 14.79; Mo142 -2.75 11.79 18.36; Cl143 -2.09 13.68 17.39; Cl144 -0.94 10.65 17.49; Cl145 -4.58 12.86 19.27; Cl146 -4.12 10.31 17.40; Cl147 -2.05 11.28 20.42"}, "reactions": [{"sort": "a reaction in which the face's Si–Cl bond parts", "equation": "MoCl₅ → MoCl₅, which only trades Cl with the face, and is left with no bond to it", "reacting_bonds": {"where_the_path's_search_began": "as in a pose that reacted while it was relaxed", "bonds_to_form": ["Cl145–Si90"], "bonds_to_break": ["Si90–Cl138"], "pairs_that_the_search_drew_together": ["Mo142–Cl138"], "bonds_free_to_break_or_stay": ["Mo142–Cl145"]}, "outcome": "One saddle was found on the path.", "doubts": ["Some of these results are doubtful; see the notes after them."], "values": [{"quantity": "barrier, from the bound molecule to the highest saddle", "eV": {"r²SCAN+rVV10": 1.83, "HSE06-D3(BJ)": 1.84, "optB88-vdW": 1.7, "rev-vdW-DF2": 1.72}, "agreement": "The slab's 4 methods with dispersion span 0.14 eV, or 8% of r²SCAN+rVV10's value."}, {"quantity": "energy of the highest saddle, from the reactants apart", "eV": {"r²SCAN+rVV10": 1.44, "HSE06-D3(BJ)": 1.32, "optB88-vdW": 1.21, "rev-vdW-DF2": 1.38}, "agreement": "The slab's 4 methods with dispersion agree on the sign, and span 0.23 eV, or 16% of r²SCAN+rVV10's value."}, {"quantity": "reaction energy with all the products on the surface, from the reactants apart", "eV": {"r²SCAN+rVV10": -0.35, "HSE06-D3(BJ)": -0.49, "optB88-vdW": -0.47, "rev-vdW-DF2": -0.31}, "agreement": "The slab's 4 methods with dispersion agree on the sign, and span 0.18 eV, or 51% of r²SCAN+rVV10's value."}], "notes": ["Where two minima follow each other on the path, the saddle between them wasn't located. They can differ in conformation or in bonding."], "states": [{"state": "the path's start", "is": "a minimum", "energy_eV": -0.1, "lengths_Å": {"Cl145–Si90": 5.33, "Si90–Cl138": 2.07, "Mo142–Cl138": 5.75, "Mo142–Cl145": 2.31}}, {"state": "intermediate 1", "is": "a minimum", "energy_eV": -0.34, "lengths_Å": {"Cl145–Si90": 4.73, "Si90–Cl138": 2.07, "Mo142–Cl138": 3.78, "Mo142–Cl145": 2.23}, "bonded_neighbours_Å": {"Si90": "N102 1.69, N96 1.71, N84 1.72, Cl138 2.07", "Cl138": "Si90 2.07", "Mo142": "Cl143 2.23, Cl145 2.23, Cl144 2.24, Cl146 2.31, Cl147 2.31", "Cl145": "Mo142 2.23"}, "bader_charges_e": {"Si90": 3.19, "Cl138": -0.79, "Mo142": 2.08, "Cl145": -0.39, "sum over the atoms from the gas": -0.01}, "moments_muB": {"cell": 1.0, "Mo142": 0.79}, "gap_eV": {"r²SCAN+rVV10": 0.5, "HSE06-D3(BJ)": 1.48}, "dipole_e_Å": -1.2}, {"state": "the saddle", "is": "a saddle", "energy_eV": 1.44, "lengths_Å": {"Cl145–Si90": 2.72, "Si90–Cl138": 2.94, "Mo142–Cl138": 2.49, "Mo142–Cl145": 2.41}, "angles_deg": {"Cl138–Si90–Cl145": 61, "Mo142–Cl145–Si90": 115}, "imaginary_wavenumber_per_cm": 122, "bonded_neighbours_Å": {"Si90": "N102 1.68, N96 1.69, N84 1.72", "Cl138": "Mo142 2.49", "Mo142": "Cl144 2.25, Cl143 2.25, Cl146 2.31, Cl147 2.32, Cl145 2.41, Cl138 2.49", "Cl145": "Mo142 2.41"}, "bader_charges_e": {"Si90": 3.0, "Cl138": -0.59, "Mo142": 2.11, "Cl145": -0.53, "sum over the atoms from the gas": -0.15}, "moments_muB": {"cell": 1.0, "Mo142": 0.8}, "gap_eV": {"r²SCAN+rVV10": 0.54, "HSE06-D3(BJ)": 1.68}, "dipole_e_Å": -1.5}, {"state": "the path's end", "is": "a minimum", "energy_eV": -0.35, "lengths_Å": {"Cl145–Si90": 2.07, "Si90–Cl138": 5.52, "Mo142–Cl138": 2.24, "Mo142–Cl145": 4.0}, "bonded_neighbours_Å": {"Si90": "N102 1.69, N96 1.71, N84 1.73, Cl145 2.07", "Cl138": "Mo142 2.24", "Mo142": "Cl143 2.22, Cl144 2.23, Cl138 2.24, Cl147 2.31, Cl146 2.31", "Cl145": "Si90 2.07"}, "bader_charges_e": {"Si90": 3.19, "Cl138": -0.41, "Mo142": 2.07, "Cl145": -0.79, "sum over the atoms from the gas": -0.39}, "moments_muB": {"cell": 1.0, "Mo142": 0.79}, "gap_eV": {"r²SCAN+rVV10": 0.49, "HSE06-D3(BJ)": 1.43}, "dipole_e_Å": -1.14}], "vibrations_at_its_top": {"method": "r²SCAN+rVV10, harmonic, with imaginary wavenumbers written as negative", "moving_atoms": "Cl6Mo", "zero_point_energy_less_the_reactants_eV": 0.01, "wavenumbers_per_cm": [400, 390, 371, 358, 318, 266, 230, 189, 181, 173, 162, 140, 122, 105, 76, 60, 56, 40, 32, 24, -103]}, "positions_Å": {"the saddle": "N84 -2.19 8.62 11.60; Si90 -2.68 7.79 13.02; N96 -4.36 7.64 13.16; N102 -2.01 6.25 12.91; Cl138 -2.58 10.07 14.87; Mo142 -2.26 9.09 17.14; Cl143 -1.66 7.75 18.84; Cl144 -3.04 11.08 17.87; Cl145 -1.70 7.39 15.53; Cl146 -4.39 8.19 17.20; Cl147 -0.10 9.92 17.08", "the path's end": "N84 -2.19 8.62 11.55; Si90 -2.70 7.81 12.99; N96 -4.39 7.60 13.06; N102 -2.00 6.28 12.92; Cl138 -2.01 11.28 17.23; Mo142 -0.87 9.74 18.41; Cl143 0.00 7.88 17.56; Cl144 -0.63 10.18 20.59; Cl145 -2.21 8.70 14.79; Cl146 -2.86 8.68 18.85; Cl147 1.08 10.91 17.97"}, "notes_on_the_results": {"doubts": ["Its product is a neutral MoCl₅ with no bond to the face, which could desorb. That wasn't calculated, so its rate isn't that of anything's staying, and leaves out any escape before that product falls back."]}}], "other_sorts_that_were_searched": [{"sort": "exchange of its Cl with the face's N–H", "equation": "N–H* + MoCl₅ → N–MoCl₄* + HCl", "outcome": "DFT followed it, but its top, its product or its rate was unsound, so its values are left out. As calculated it wasn't clearly faster than those that are given, though it might be."}], "rates": {"about": "Rates are by transition-state theory, from each named method's energies on r²SCAN+rVV10's structures, with a value for each temperature. The spread is the range of the methods' logarithms. rev-vdW-DF2 and optB88-vdW are close kin, so their agreement shows little. Gases are ideal, with their translation, rigid rotation, symmetry number and spin. Calculated vibrations are r²SCAN+rVV10's harmonic ones, of the whole molecule and of the surface's light atoms that it engages. A small imaginary one counts as real, and any under 50 cm⁻¹ is raised to that. Every site is taken to cover 0.2 nm², to match the calculated one, to ignore its neighbours and to trap each molecule that strikes it while it's empty. Desorption follows from that by detailed balance. “At once” marks a constant over kT/h, about 10¹³ s⁻¹, where this theory fails and no spread is given. A reaction's rate is how fast an unreacted site is converted for good, if that were its only reaction. A product can fall back until its by-product leaves, or until a further step uses it up, which is assumed to take a second. Only the time that a site spends unreacted is counted, so a rate can exceed that step's. The rate includes the wait for a molecule, so it can't exceed the collisions, and methods that all reach that limit may still differ on the barrier. Tunnelling, other conformers and a weakly bound molecule's free gliding are left out, so the spread isn't the whole error. These are single steps on an ideal face, and not rates of growth.", "celsius": [150, 250, 350, 450], "gas_pressure_Pa": 10, "log10_collisions_with_a_site_per_second": [4.2, 4.1, 4.1, 4.1], "the_whole_molecule": {"vibrations": "calculated", "entropy_of_adsorption_J_per_mol_K_at_250_C_and_1_bar": -165, "desorption": {"log10_rate_constant_per_second": {"r²SCAN+rVV10": ["at once", "at once", "at once", "at once"], "rev-vdW-DF2": ["at once", "at once", "at once", "at once"], "optB88-vdW": [12.0, 12.9, "at once", "at once"], "HSE06-D3(BJ)": [11.7, 12.6, "at once", "at once"]}}, "log10_share_of_sites_taken_if_it_did_not_react": {"r²SCAN+rVV10": [-9.1, -9.8, -10.2, -10.5], "rev-vdW-DF2": [-9.7, -10.2, -10.6, -10.9], "optB88-vdW": [-7.8, -8.7, -9.3, -9.8], "HSE06-D3(BJ)": [-7.5, -8.5, -9.1, -9.6], "spread": [2.2, 1.7, 1.5, 1.3]}}, "reactions": [{"equation": "MoCl₅ → MoCl₅, which only trades Cl with the face, and is left with no bond to it", "vibrations": "calculated", "over_its_transition_state_from_the_bound_molecule": {"log10_prefactor_per_second_at_250_C": 11.8, "arrhenius_activation_energy_eV_at_250_C": {"r²SCAN+rVV10": 1.82, "rev-vdW-DF2": 1.71, "optB88-vdW": 1.7, "HSE06-D3(BJ)": 1.84}, "log10_rate_constant_per_second": {"r²SCAN+rVV10": [-10.0, -5.8, -3.0, -0.9], "rev-vdW-DF2": [-8.7, -4.7, -2.1, -0.2], "optB88-vdW": [-8.5, -4.6, -2.0, -0.1], "HSE06-D3(BJ)": [-10.1, -6.0, -3.1, -1.1], "spread": [1.6, 1.4, 1.1, 1.0]}}, "log10_reverse_rate_constant_per_second": {"r²SCAN+rVV10": [-9.5, -5.5, -2.7, -0.7], "rev-vdW-DF2": [-8.3, -4.5, -1.9, 0.0], "optB88-vdW": [-8.1, -4.3, -1.7, 0.1], "HSE06-D3(BJ)": [-9.8, -5.7, -2.9, -0.8], "spread": [1.7, 1.4, 1.2, 0.9]}, "log10_chance_that_a_colliding_molecule_reacts_before_it_leaves": {"r²SCAN+rVV10": [-23.3, -19.8, -17.3, -15.6], "rev-vdW-DF2": [-22.5, -19.1, -16.8, -15.4], "optB88-vdW": [-20.4, -17.5, -15.4, -14.3], "HSE06-D3(BJ)": [-21.8, -18.6, -16.4, -14.8], "spread": [2.9, 2.3, 1.9, 1.3]}, "log10_rate_per_site_per_second": {"r²SCAN+rVV10": [-19.1, -15.6, -13.2, -11.6], "rev-vdW-DF2": [-18.3, -15.0, -12.7, -11.3], "optB88-vdW": [-16.2, -13.3, -11.3, -10.2], "HSE06-D3(BJ)": [-17.6, -14.5, -12.3, -10.7], "spread": [2.9, 2.3, 1.9, 1.4]}}]}, "notes_on_the_results": {"doubts": ["The crystal's own narrow channels run straight through the slab, to its held back. Its lowest empty level lies at its back.", "D3's coefficients for Mo switch near these structures, by a step of about 0.11 eV for each such atom, so HSE06-D3(BJ)'s values are less sure."]}, "run_times": ["placing of the adsorbate's starts, by geometry alone: 3 s on 4 vCPUs (Intel Xeon).", "relaxations with a learned potential, and not DFT, 2 runs (147 atoms): 1 to 31 s each on one shared H100.", "anneals by molecular dynamics, and relaxations with a learned potential, and not DFT, 3 runs (145 to 147 atoms): 33 to 68 s each on one shared H100.", "search for poses with the learned potential PET-MAD-S 1.6.0 and D3 (147 atoms): 1,102 s on 16 vCPUs (Intel Xeon).", "r²SCAN+rVV10 relaxation, with the learned potential PET-MAD choosing the steps, 12 runs (141 to 147 atoms): 84 to 1,110 s each on 16 vCPUs (AMD EPYC, Intel Xeon).", "r²SCAN+rVV10 single point, with a search for lower electronic states, 17 runs (141 to 147 atoms): 52 to 636 s each on 16 vCPUs (AMD EPYC, Intel Xeon).", "r²SCAN+rVV10 relaxation of a molecule in the DFT code, with the learned potential PET-MAD choosing the steps, 2 runs (2 to 6 atoms): 32 to 102 s each on 8 vCPUs (AMD EPYC, Intel Xeon).", "r²SCAN+rVV10 single point of a molecule in the DFT code, with a search for lower electronic states, 2 runs (2 to 6 atoms): 35 to 49 s each on 8 vCPUs (AMD EPYC, Intel Xeon).", "search for the step's paths with the learned potential PET-MAD and D3(BJ) (147 atoms): 8,715 s on 16 vCPUs (Intel Xeon).", "first guesses at the step's saddles with the learned potential PET-MAD and D3(BJ) (147 atoms): 518 s on 16 vCPUs (AMD EPYC).", "searches for saddles and their ends with a learned potential, and not DFT, 3 runs (147 atoms): 50 to 563 s each on one shared H100.", "turning groups about their bonds, with no energies: 3 s on 4 vCPUs (AMD EPYC).", "checks of the proposed structures with the learned potential PET-MAD and D3(BJ) (147 atoms): 316 s on 8 vCPUs (AMD EPYC).", "r²SCAN+rVV10 search for saddles and their ends in the DFT code, with the learned potential PET-MAD choosing the steps, 2 runs (147 atoms): 2,988 to 18,205 s each on 32 vCPUs (AMD EPYC, Intel Xeon).", "rev-vdW-DF2 single point of a molecule in the DFT code, with a search for lower electronic states, 2 runs (2 to 6 atoms): 28 to 35 s each on 8 vCPUs (AMD EPYC, Intel Xeon).", "optB88-vdW single point of a molecule in the DFT code, with a search for lower electronic states, 2 runs (2 to 6 atoms): 28 to 52 s each on 8 vCPUs (AMD EPYC, Intel Xeon).", "HSE06-D3(BJ) single point of a molecule in the DFT code, with a search for lower electronic states (6 atoms): 12 s on one H200.", "HSE06-D3(BJ) single point of a molecule in the DFT code, with a search for lower electronic states (2 atoms): 25 s on 8 vCPUs (Intel Xeon).", "rev-vdW-DF2 single point, with a search for lower electronic states, 2 runs (141 to 147 atoms): 111 to 294 s each on 16 vCPUs (Intel Xeon).", "optB88-vdW single point, with a search for lower electronic states, 2 runs (141 to 147 atoms): 94 to 251 s each on 16 vCPUs (Intel Xeon).", "HSE06-D3(BJ) single point, with a search for lower electronic states, 2 runs (141 to 147 atoms): 674 to 1,405 s each on 16 vCPUs (Intel Xeon).", "rev-vdW-DF2 single points on 5 structures in the DFT code, with a search for lower electronic states (147 atoms): 1,672 s on 16 vCPUs (Intel Xeon).", "optB88-vdW single points on 5 structures in the DFT code, with a search for lower electronic states (147 atoms): 461 s on 16 vCPUs (AMD EPYC).", "HSE06-D3(BJ) single points on 5 structures in the DFT code, with a search for lower electronic states (147 atoms): 6,975 s on 16 vCPUs (Intel Xeon).", "rev-vdW-DF2 single points on 3 structures in the DFT code, with a search for lower electronic states (147 atoms): 922 s on 16 vCPUs (Intel Xeon).", "optB88-vdW single points on 3 structures in the DFT code, with a search for lower electronic states (147 atoms): 532 s on 16 vCPUs (Intel Xeon).", "HSE06-D3(BJ) single points on 3 structures in the DFT code, with a search for lower electronic states (147 atoms): 5,327 s on 16 vCPUs (Intel Xeon).", "r²SCAN+rVV10 force constants by finite differences in the DFT code, 5 runs (141 to 147 atoms): 162 to 5,798 s each on 16 vCPUs (Intel Xeon).", "r²SCAN+rVV10 force constants by finite differences in the DFT code (6 atoms): 429 s on 8 vCPUs (AMD EPYC)."]}